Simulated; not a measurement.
{"formula": "SeS", "space_group": "C2", "property": "Bader charges", "method": {"name": "r²SCAN+rVV10, with Bader's analysis of the density", "program": "our DFT code", "known_error": "In our tests on over 100 crystals, our DFT code's and VASP's mean charges of an element differed by 0.01 e in the median, and by about 0.3 e at most, in perchlorates, where our DFT code's match a calculation with all the electrons."}, "notes": ["A Bader charge is not an oxidation state: in a salt it's usually smaller, and in an alloy it also counts how the atoms share the space.", "Our own script averages the atoms' charges, and gives any maximum of the density on a bond between two like atoms of a non-metal or metalloid to those atoms.", "The remaining notes are on the crystal's structure and ground state.", "The gap in r²SCAN+rVV10 is typically 20 to 30% too narrow, by our tests."], "values": {"mean_charges_e": {"Se": 0.09, "S": -0.09}, "mean_basin_volumes_Å3": {"Se": 28.6, "S": 25.7}}, "structure": {"cell": {"a": 5.407, "b": 8.288, "c": 4.858, "beta": 94.71}, "sites": [["Se", "4c", 0.1917, 0, 0.4232], ["S", "4c", 0.171, 0.7974, 0.0883]], "relaxed_in": "r²SCAN+rVV10", "starting_structure": "a calculated one from the Alexandria database"}, "ground_state": {"method": "r²SCAN+rVV10", "program": "our DFT code", "energy_above_hull_meV_per_atom": 46, "magnetic_order": "none"}, "run_times": {"this_property": ["Our DFT code, r²SCAN+rVV10 single point with Bader charges (4 atoms, 360 k-points): 14 s on 4 vCPUs (AMD EPYC)."]}}